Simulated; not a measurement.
{"formula": "Rb2SmHoTe4", "space_group": "P2/m", "property": "relaxed structure and formation energy", "method": {"name": "r²SCAN+rVV10", "program": "our DFT code"}, "notes": ["A learned potential took the relaxation's first steps, and DFT finished it. No distortion of lower symmetry was looked for, except any that an order of spins or orbitals brings, so the crystal may be unstable against one.", "The hull is built from a list of measured and predicted phases of these elements, in the same method. Most of those were relaxed by a learned potential and then loosely by DFT, which in a few left the potential's cell as it was.", "A label such as Rb1 counts that element's sites, in the structure's order.", "The formation energy is relative to bcc Rb, rhombohedral Sm, hcp Ho (taken without spin, though weak 5d moments would lower that metal by about 20 meV per atom in r²SCAN with 4f frozen) and trigonal Te.", "Our list of phases has no other structure of this formula, so none was compared.", "Sm and Ho are calculated as trivalent, with their 4f electrons held in the core, so those moments and levels are left out. Their PAW files are pslibrary's, regenerated with an added f projector that was set by agreement with VASP.", "Holding 4f in the core leaves false steps in formation energy from one lanthanide to the next. The energy above the hull mostly cancels these steps. A frozen 4f shell overstates the lanthanides' contraction. In our r²SCAN tests against measured cells, insulators' volumes were typically 2% too large with Pr or Nd and 1 to 2% too small with Dy to Tm, against 0.5% too large with Y, La or Lu. Sm's empty 4f level may really lie below the conduction band, and narrow the gap.", "The gap in r²SCAN+rVV10 is typically 20 to 30% too narrow, by our tests."], "values": {"formation_energy_eV_per_atom": -1.653, "energy_above_hull_meV_per_atom": 2, "band_gap_eV": 1.54, "gap_is_direct": true, "least_direct_gap_eV": 1.54, "density_g_per_cm3": 5.57, "volume_Å3_per_atom": 37.12, "magnetic_order_without_4f_moments": "none", "dimensions_of_bonding": 3, "is_polar": false, "nearest_neighbours_Å": {"Ho–Te": 3.09, "Sm–Te": 3.14, "Rb–Te": 3.59}, "neighbours": {"Rb1": "6 Te at 3.63 Å [RbTe₆ octahedron, angles 77 to 103°]", "Rb2": "6 Te at 3.59 Å [RbTe₆ octahedron, angles 76 to 104°]", "Sm": "6 Te at 3.14 Å [SmTe₆ octahedron, angles 86 to 94°]", "Ho": "6 Te at 3.09 Å [HoTe₆ octahedron, angles 87 to 93°]", "Te1": "1 Ho at 3.09 Å, 2 Sm at 3.14 Å and 3 Rb (2 at 3.59 and 1 at 3.63 Å)", "Te2": "2 Ho at 3.09 Å, 1 Sm at 3.14 Å and 3 Rb (1 at 3.59 and 2 at 3.63 Å)"}, "lowest_mixture_of_other_formulas": [{"formula": "RbHoTe2", "space_group": "R-3m", "share_of_atoms": 0.5, "formation_energy_eV_per_atom": -1.641, "structure_is_by_analogy": true}, {"formula": "RbSmTe2", "space_group": "R-3m", "share_of_atoms": 0.5, "formation_energy_eV_per_atom": -1.669, "structure_is_from": "the Materials Project"}], "energy_above_that_mixture_meV_per_atom": 2}, "structure": {"cell": {"a": 7.809, "b": 4.506, "c": 8.831, "beta": 107.13}, "sites": [["Rb", "1a", 0, 0, 0], ["Rb", "1e", 0.5, 0.5, 0], ["Sm", "1f", 0, 0.5, 0.5], ["Ho", "1g", 0.5, 0, 0.5], ["Te", "2m", 0.24, 0, 0.7044], ["Te", "2n", 0.2712, 0.5, 0.2982]], "relaxed_in": "r²SCAN+rVV10", "before_relaxation": {"source": "a calculated one from the Alexandria database", "space_group": "P2/m", "cell": {"a": 7.894, "b": 4.557, "c": 8.954, "beta": 107.08}, "sites": [["Rb", "1a", 0, 0, 0], ["Rb", "1e", 0.5, 0.5, 0], ["Sm", "1f", 0, 0.5, 0.5], ["Ho", "1g", 0.5, 0, 0.5], ["Te", "2m", 0.239, 0, 0.7018], ["Te", "2n", 0.272, 0.5, 0.3006]]}}, "notes_on_the_results": {"notes": ["Through its 6 Te, Sm shares edges with 2 Sm and 4 Ho. Through its 6 Te, Ho shares edges with 4 Sm and 2 Ho. That count leaves out Rb.", "No moments survive from a start with parallel spins.", "The band gap is direct, at Γ. The conduction bands are as low at the zone-boundary point k = (0.5, 0.5, −0.5), to within 0.01 eV. The calculation leaves out spin–orbit coupling, which may narrow its gap. In our tests on 257 tellurides, it took 0.2 eV off the gap in the median, and up to 0.6. Here k is in the reciprocal axes of the conventional cell.", "A further run with spin–orbit coupling gave no result, since in it the electrons did not reach self-consistency."], "on_the_method": {"known_error": "On compounds with a large volume per atom in our tests, it missed measured formation enthalpies by 0.06 eV per atom and volumes by 1.7% on average. Its competing phases and elements may have used any of our builds. Put on one zero, their energies agreed within 0.13 meV per atom in nine of ten, but about one magnetic run in fifty ended in another state."}}, "run_times": {"relaxation_and_ground_state": ["The learned potential PET-OMat, first guess at the structure, which DFT may not use (8 atoms): 12 s on 4 vCPUs (AMD EPYC).", "Our DFT code, r²SCAN+rVV10 single point (8 atoms, 32 k-points, spin-polarised): 28 s on 4 vCPUs (Intel Xeon).", "Our DFT code, r²SCAN+rVV10 relaxation (8 atoms, 32 k-points, 6 steps): 34 s on 4 vCPUs (Intel Xeon).", "Our DFT code, r²SCAN+rVV10 relaxation (8 atoms, 140 k-points, 3 steps): 19 s on 16 vCPUs (Intel Xeon).", "Our DFT code, r²SCAN+rVV10 single point with band energies (8 atoms, 32 k-points, bands at 88 k-points): 14 s on 16 vCPUs (Intel Xeon).", "Our DFT code, r²SCAN+rVV10 single point with band energies (8 atoms, 32 k-points, bands at 19 k-points): 20 s on 4 vCPUs (Intel Xeon)."]}}